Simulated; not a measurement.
{"formula": "La2Ru2Ir3B4", "space_group": "Fmmm", "property": "optical response and colour of a metal", "method": {"name": "r²SCAN", "program": "dft", "known_error": "In our tests on 21 metals, its reflectance near 633 nm missed the measured one by 4 percentage points in the median, but by 19 to 28 in copper, TiN and AuAl₂, and in an earlier test by 38 in VN."}, "notes": ["The spectrum is that of independent particles, without local fields or spin–orbit coupling. The free electrons' damping isn't calculated, but taken as 0.1 eV. The transitions between bands are smeared by 0.1 eV, and their lifetimes, which would smooth peaks and dips, are left out.", "A reflectance is a flat surface's at normal incidence, and the colour is that of its mirror reflection in daylight. They and ε are means over polarisations. The film is free-standing and has that mean ε, and the sunlight is AM1.5G. The sphere is far smaller than the wavelength, and a value for a range is a mean over photon energy.", "r²SCAN misplaces the f levels of La, so the transitions from or to them are unreliable.", "The lowest plasmon is taken as the first energy at which ε₁ rises through zero with an ε₂ under 2, or under 5 if that zero is sharp. The strongest peak of energy loss can lie far higher. Over 8 eV ε₁ often grazes zero, so the plasmon can be many eV wide, and another zero could have counted. Its energy hasn't been tested against measurement."], "values": {"unscreened_plasma_energy_of_free_electrons_eV": 3.09, "least_unscreened_plasma_energy_over_polarisations_eV": 2.67, "polarisation_of_plasmon_and_onset": "along c", "lowest_plasmon_eV": 14.53, "interband_onset_eV": null, "reflectance_percent": {"450 nm": 48, "550 nm": 48, "633 nm": 47, "650 nm": 46}, "permittivity_at_633_nm": {"ε1": 9.1, "ε2": 18}, "interband_ε2": {"0.5 eV": 35, "0.75 eV": 27, "1 eV": 33, "1.25 eV": 24, "1.5 eV": 18, "2 eV": 18, "3 eV": 14, "5 eV": 9.7}, "colour_CIELAB": {"L*": 75, "a*": -1, "b*": 1, "C*": 1}, "sunlight_absorbed_by_an_opaque_piece_percent": 49, "daylight_through_a_10_nm_film_percent": 24, "width_of_hyperbolic_range_eV": 0.0, "absorption_of_a_small_sphere_in_water_um2_per_um3": {"400 to 700 nm": 12, "700 to 1350 nm": 5.4}, "mean_interband_ε2_from_800_to_2500_nm": 27}, "structure": {"cell": {"a": 5.56, "b": 9.934, "c": 11.486}, "sites": [["La", "8i", 0, 0, 0.3611], ["Ru", "8e", 0.25, 0.25, 0], ["Ir", "4a", 0, 0, 0], ["Ir", "8f", 0.25, 0.25, 0.25], ["B", "16m", 0, 0.1647, 0.1279]], "relaxed_in": "r²SCAN", "starting_structure": "a calculated one from the Open Quantum Materials Database"}, "ground_state": {"method": "r²SCAN", "program": "dft", "energy_above_hull_meV_per_atom": 0, "magnetic_order": "none"}, "notes_on_the_results": {"notes": ["The free electrons' plasma energy is 3.09 eV (2.7 along a, 3.1 along b and 3.4 along c). The plasmon is given for light polarised along c, where the crystal conducts best. That polarisation's ε₁ first rises through zero at 0.70 eV, but with an ε₂ of 19 that is too damped to count as a plasmon. The lowest zero that is sharp, or has little loss, is the plasmon at 14.53 eV.", "For light polarised along c, the ε₂ of the transitions between bands is already over 1 at 0.3 eV, the lowest energy that is looked at, so no onset is given. A clear window, in which it stays under 1 just above the plasmon, is looked for only where the plasmon lies under 5 eV.", "The absorption of a small sphere of it in water has no strong, clear peak between 0.5 and 5 eV, but rises to 40 μm² per μm³ by 5 eV. The sphere's plasmon needs ε₁ near −3.5 and a small ε₂.", "From 5.19 eV to 6.97 eV, ε₁ is negative for one polarisation and positive for another, and that is the widest of several such stretches. But to count as hyperbolic it has to be larger in size than ε₂ in both, and no such range is 0.05 eV wide. Within that stretch it comes nearest at 6.66 eV, where ε is −0.82 + 7.3i along a, 2.5 + 9.1i along b and −2.5 + 9.2i along c."]}, "run_times": {"this_property": ["r²SCAN single point with independent-particle optics (11 atoms, 8×8×8 k-mesh, 98 empty bands): 35 min on 4 vCPUs (AMD EPYC)."]}}